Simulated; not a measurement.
{"formula": "TiCr2AlC2", "space_group": "P6_3/mmc", "property": "surface energy and work function", "of": {"face": "(1 0 -1 0)", "termination": "0.5 Al (out of TiAl), with Cr (out of CrC) at 0.82 Å, C (out of CrC) at 1.68 Å, TiAl0.5 (out of TiAl) at 2.53 Å and CrC at 3.37 Å beneath it as cut"}, "method": {"name": "r²SCAN on a slab", "program": "dft", "known_error": "In our r²SCAN tests on four faces of Fe and Ni, work functions were 0.25 to 1.0 eV too low, and Fe's mean surface energy matched measurement; other magnets' are untested."}, "notes": ["The slab was started in the crystal's magnetic order, and no other was tried at the face.", "The surface stress is rough: in our test on one face of a metal, it went from 0.8 to 1.9 N/m with the mesh and the thickness.", "The moments are sizes, for each element's outermost atoms, however deep those lie. Each is within a sphere whose radius is about 0.4 of its atom's shortest bond, so a change in that bond at the face changes the value by that alone.", "The cut isn't flat, but goes round some atoms.", "The slab is bare and stoichiometric. A learned potential (PET-OMat) chose its cut and starting positions, from which r²SCAN relaxed it. A reconstruction may have been missed, and no other thickness was tried.", "The remaining notes are on the crystal's structure and ground state.", "r²SCAN can give a metal moments that are too large, or that the real one lacks, and can choose the wrong order."], "caution": "The crystal's structure or ground state is in some doubt; see the notes after the results.", "structure": {"cell": {"a": 2.937, "c": 17.887}, "sites": [["Ti", "2a", 0, 0, 0], ["Cr", "4f", "1/3", "2/3", 0.1316], ["Al", "2b", 0, 0, 0.25], ["C", "4f", "1/3", "2/3", 0.5737]], "relaxed_in": "r²SCAN", "starting_structure": "a calculated one from the Materials Cloud three-dimensional crystals database, as copied in the data set Massive Atomic Diversity", "slab": {"atoms": 144, "thickness_A": 15.3, "surface_cell": {"a": 5.87, "b": 17.89, "gamma": 90.0}}}, "values": {"surface_energy_J_per_m2": 2.0, "work_function_eV": 4.27, "tensile_surface_stress_averaged_over_directions_N_per_m": 1.8, "outer_atoms_move_out_from_slab_middle_A": {"Al": -0.29}, "moment_within_spheres_of_topmost_atoms_μB": {"Cr": 1.93}, "their_moment_within_spheres_in_the_crystal_μB": {"Cr": 1.56}}, "ground_state": {"method": "r²SCAN", "program": "dft", "energy_above_hull_meV_per_atom": 0, "magnetic_order": "antiferromagnetic"}, "notes_on_the_results": {"notes": ["The cut breaks 15.2 Cr–Cr (2.93 to 2.94 Å), 15.2 Ti–Cr (2.89 to 2.90 Å), 7.6 Al–Al (2.94 Å), 7.6 Cr–Al (2.73 Å), 7.6 Cr–C (1.98 Å), 7.6 Ti–C (2.15 Å) and 7.6 Ti–Ti (2.93 to 2.94 Å) bonds per nm², for the two new faces together.", "The remaining notes are on the crystal's structure and ground state.", "A non-collinear magnetic order, of which none was calculated, is likely to be lower.", "In its magnetic order, a distortion shifts atoms by up to 0.01 Å, which is averaged out in the structure that is given."]}, "run_times": {"this_property": ["The learned potential PET-OMat, first guess at the structure, which DFT may not use (48 atoms): 13 s on 4 vCPUs (AMD EPYC).", "The learned potential PET-OMat, screening and relaxations of candidate slabs, 5 runs: from 11 s (at most 96 atoms) to 2.8 min (at most 164 atoms, 1 face) on 16 vCPUs (AMD EPYC), summing to 7.8 min.", "r²SCAN relaxation in a fixed cell, 2 runs (spin-polarised, cell with vacuum): 1.9 min (48 atoms, 56 k-points, 5 steps) and 5.4 min (144 atoms, 21 k-points, 8 steps) on 16 vCPUs (AMD EPYC).", "r²SCAN relaxation in a fixed cell (144 atoms, 14 k-points, spin-polarised, cell with vacuum, 6 steps): 3.9 min on 32 vCPUs (AMD EPYC).", "r²SCAN single point (144 atoms, 40 k-points, spin-polarised, cell with vacuum): 4.6 min on 32 vCPUs (AMD EPYC).", "r²SCAN single point, 4 runs (48 atoms, spin-polarised): from 2.0 min (110 k-points, cell with vacuum) to 3.3 min (420 k-points) on 16 vCPUs (AMD EPYC), summing to 10 min.", "r²SCAN single point (144 atoms, 30 k-points, spin-polarised, cell with vacuum): 9.6 min on 16 vCPUs (AMD EPYC).", "Together these used 14 vCPU-hours.", "These runs were for 3 cuts of its faces together."]}}